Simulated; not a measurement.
{"formula": "Sr7Ca5", "space_group": "Cmmm", "property": "electric field gradients and quadrupole couplings", "method": {"name": "r²SCAN", "program": "dft", "known_error": "In our tests on 74 crystals, 83 quadrupole couplings of various elements lay typically 10% from the measured ones, and within 25% four times in five, though small ones can be far off."}, "notes": ["The gradients are for atoms at rest. Vzz is the tensor's principal value of largest size. A coupling is the size of eQVzz/h, for the isotope's tabulated quadrupole moment Q (Stone, IAEA, INDC(NDS)-0833, 2021). A site's number counts its element's sites in the structure's order."], "caution": "Some of these results are doubtful; see the notes after them.", "values": {"sites": {"Sr1": {"Vzz_1e21_V_per_m2": -0.67, "asymmetry": 0.83, "isotope": "87Sr", "quadrupole_coupling_size_MHz": 4.96, "highest_NQR_line_MHz": 0.779}, "Sr2": {"Vzz_1e21_V_per_m2": 0.25, "asymmetry": 0.81, "isotope": "87Sr", "quadrupole_coupling_size_MHz": 1.84, "highest_NQR_line_MHz": 0.291}, "Sr3": {"Vzz_1e21_V_per_m2": -0.61, "asymmetry": 0.7, "isotope": "87Sr", "quadrupole_coupling_size_MHz": 4.51, "highest_NQR_line_MHz": 0.721}, "Ca1": {"Vzz_1e21_V_per_m2": -0.18, "asymmetry": 0.54, "Vzz_axis": "along c", "isotope": "43Ca", "quadrupole_coupling_size_MHz": 0.177, "highest_NQR_line_MHz": 0.037}, "Ca2": {"Vzz_1e21_V_per_m2": 0.69, "asymmetry": 0.42, "Vzz_axis": "at 84° to its shortest bond (to Ca)", "isotope": "43Ca", "quadrupole_coupling_size_MHz": 0.681, "highest_NQR_line_MHz": 0.143}, "Ca3": {"Vzz_1e21_V_per_m2": -0.14, "asymmetry": 0.54, "Vzz_axis": "along a", "isotope": "43Ca", "quadrupole_coupling_size_MHz": 0.138, "highest_NQR_line_MHz": 0.029}}}, "structure": {"cell": {"a": 9.239, "b": 28.424, "c": 4.59}, "sites": [["Sr", "2a", 0, 0, 0], ["Sr", "4i", 0, 0.1713, 0], ["Sr", "8q", 0.2359, 0.4132, 0.5], ["Ca", "2b", 0.5, 0, 0], ["Ca", "4f", 0.25, 0.25, 0.5], ["Ca", "4i", 0, 0.3244, 0]], "relaxed_in": "r²SCAN", "starting_structure": "a calculated one from the Alexandria database"}, "ground_state": {"method": "r²SCAN", "program": "dft", "energy_above_hull_meV_per_atom": 10, "magnetic_order": "none"}, "notes_on_the_results": {"notes": ["At Ca1, a coarser mesh of k-points changes the gradient by 9%.", "At Ca2, a coarser mesh of k-points changes the gradient by 5%.", "At Ca3, a coarser mesh of k-points changes the gradient by 8%.", "At Sr1, Sr2 and Sr3, a coarser mesh of k-points may change the gradient by up to a quarter, or by 0.04 × 10²¹ V/m² where it is small.", "Where the asymmetry is near 1, Vzz's sign and axis say little.", "The remaining notes are on the crystal's structure and ground state.", "The crystal's relaxation moved far from the starting structure.", "No moments are counted, by the atomic spheres and the net moment, but the run that gives the ground state's energy is spin-polarised, which the real crystal may not be. Its spin density's absolute value adds up to 0.43 μB per atom. Other results here may be for a state without spin."]}, "run_times": {"this_property": ["r²SCAN single point with electric field gradients, 2 runs (12 atoms): 11 s (144 k-points) and 14 s (336 k-points) on 16 vCPUs (AMD EPYC)."]}}